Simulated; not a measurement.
{"formula": "KNaNpBr6", "space_group": "P-31c", "property": "band gap", "method": {"name": "HSE06, without phonons or spin–orbit coupling", "program": "dft", "known_error": "We have no test on such magnets, and in our tests on four magnetic dioxides of actinides HSE06 missed the measured gap by 0.3 eV on average."}, "notes": ["Spin–orbit coupling, which is left out, splits a partly filled f shell, and may change this gap markedly.", "The remaining notes are on the crystal's structure and ground state.", "A partly filled 5f shell has several states in r²SCAN, and a calculation can end in one that is up to 0.1 eV per atom above the lowest, with another gap and another ranking of the magnetic orders.", "The ground state's moments on neptunium are the spins alone, without the orbital moments that spin–orbit coupling brings. The real moments on neptunium, and their order, may be quite different, or they may vanish.", "r²SCAN puts the filled 5f levels of neptunium too high and the empty ones too low, so the real gap may be much wider than r²SCAN's, as it was by 1.5 to 2 eV in our tests of three dioxides.", "r²SCAN+rVV10 can choose the wrong magnetic order, or give one to a crystal that really has none."], "caution": "The crystal's structure or ground state is in some doubt; see the notes after the results.", "values": {"band_gap_eV": 3.08, "gap_type": "direct", "valence_top_at": "Γ", "conduction_bottom_at": "Γ", "least_direct_gap_eV": 3.08, "band_gap_with_spin_orbit_eV": null}, "structure": {"cell": {"a": 7.376, "c": 13.512}, "sites": [["K", "2b", 0, 0, 0], ["Na", "2c", "1/3", "2/3", 0.25], ["Np", "2d", "2/3", "1/3", 0.25], ["Br", "12i", 0.0167, 0.3731, 0.6312]], "relaxed_in": "r²SCAN+rVV10", "starting_structure": "a calculated one from the Alexandria database"}, "ground_state": {"method": "r²SCAN+rVV10", "program": "dft", "energy_above_hull_meV_per_atom": 13, "band_gap_eV": 1.66, "band_gap_with_spin_orbit_eV": 1.5, "magnetic_order": "ferromagnetic", "kind_of_order_is_decided_in_this_method": false}, "notes_on_the_results": {"notes": ["Both edges belong to the majority spin.", "HSE06 with spin–orbit coupling isn't set up here for magnets. The change that the coupling makes in r²SCAN+rVV10 would leave a gap of 2.92 eV, but what it does to this partly filled shell there needn't hold in HSE06.", "The remaining notes are on the crystal's structure and ground state.", "The magnetic order is undecided, since the lowest states are too close to rank with confidence. The spins lie 7.4 Å or more apart and hardly couple, so they would be paramagnetic at all but the lowest temperatures.", "The gap depends on the order: in r²SCAN+rVV10 and on the same k-points, another state, with opposed spins and no net moment, has a gap that is 0.10 eV wider."]}, "run_times": {"this_property": ["HSE06 single point with band energies (18 atoms, 12 k-points, bands at 3 k-points, spin-polarised): 4.9 min on 16 vCPUs (Intel Xeon).", "HSE06 single point with band energies (18 atoms, 12 k-points, bands at 3 k-points, spin-polarised): 2.3 min on 32 vCPUs (AMD EPYC).", "PBEsol+U single point, 7 runs (18 atoms, 2×2×2 k-mesh, spin-polarised): 17 s to 4.2 min each on 4 vCPUs, summing to 16 min.", "PBEsol+U search for the lowest filling of the orbitals (18 atoms, 2×2×2 k-mesh, spin-polarised, light settings): 11 min on 4 vCPUs (Intel Xeon).", "Together these used 4.4 vCPU-hours."]}}